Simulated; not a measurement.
{"formula": "ScTi4N6", "space_group": "Cmcm", "property": "optical response and colour of a metal", "method": {"name": "r²SCAN", "program": "dft", "known_error": "In our tests on 21 metals, its reflectance near 633 nm missed the measured one by 4 percentage points in the median, but by 19 to 28 in copper, TiN and AuAl₂, and in an earlier test by 38 in VN."}, "notes": ["The spectrum is that of independent particles, without local fields or spin–orbit coupling. The free electrons' damping isn't calculated, but taken as 0.1 eV. The transitions between bands are smeared by 0.1 eV, and their lifetimes, which would smooth peaks and dips, are left out.", "A reflectance is a flat surface's at normal incidence, and the colour is that of its mirror reflection in daylight. They and ε are means over polarisations. The film is free-standing and has that mean ε, and the sunlight is AM1.5G. The sphere is far smaller than the wavelength, and a value for a range is a mean over photon energy.", "The lowest plasmon is taken as the first energy at which ε₁ rises through zero with an ε₂ under 2, or under 5 if that zero is sharp. The strongest peak of energy loss can lie far higher. Over 8 eV ε₁ often grazes zero, so the plasmon can be many eV wide, and another zero could have counted. Its energy hasn't been tested against measurement."], "structure": {"cell": {"a": 2.95, "b": 9.86, "c": 15.242}, "sites": [["Sc", "4c", 0, 0.147, 0.25], ["Ti", "8f", 0, 0.109, 0.6373], ["Ti", "8f", 0, 0.3705, 0.55], ["N", "4a", 0, 0, 0], ["N", "4c", 0, 0.8091, 0.25], ["N", "8f", 0, 0.2685, 0.0832], ["N", "8f", 0, 0.465, 0.6605]], "relaxed_in": "r²SCAN", "starting_structure": "a calculated one from the Alexandria database"}, "values": {"unscreened_plasma_energy_of_free_electrons_eV": 2.55, "least_unscreened_plasma_energy_over_polarisations_eV": 1.19, "polarisation_of_plasmon_and_onset": "along a", "lowest_plasmon_eV": 12.47, "interband_onset_eV": null, "reflectance_percent": {"450 nm": 39, "550 nm": 32, "633 nm": 28, "650 nm": 28}, "permittivity_at_633_nm": {"ε1": 10, "ε2": 2.4}, "interband_ε2": {"0.5 eV": 12, "0.75 eV": 16, "1 eV": 9.5, "1.25 eV": 5.0, "1.5 eV": 2.4, "2 eV": 2.4, "3 eV": 10, "5 eV": 9.6}, "colour_CIELAB": {"L*": 64, "a*": -2, "b*": -8, "C*": 8}, "sunlight_absorbed_by_an_opaque_piece_percent": 65, "daylight_through_a_10_nm_film_percent": 56, "width_of_hyperbolic_range_eV": 0.36, "absorption_of_a_small_sphere_in_water_um2_per_um3": {"400 to 700 nm": 5.3, "700 to 1350 nm": 8.0}, "mean_interband_ε2_from_800_to_2500_nm": 9.0}, "ground_state": {"method": "r²SCAN", "program": "dft", "energy_above_hull_meV_per_atom": 5, "magnetic_order": "none"}, "notes_on_the_results": {"notes": ["The free electrons' plasma energy is 2.55 eV (3.9 along a, 1.6 along b and 1.2 along c). The plasmon is given for light polarised along a, where the crystal conducts best. That polarisation's ε₁ first rises through zero at 1.05 eV, but with an ε₂ of 4.5 that is too damped to count as a plasmon. With such a loss a zero counts only if its width is under a fifth of its energy, and this one's width is 0.27 eV, which depends on the assumed damping. The lowest zero that is sharp, or has little loss, is the plasmon at 12.47 eV. By axis, the lowest plasmons are: none under 8 eV (a zero at 1.05 eV is too damped) along a, 1.37 eV (a zero at 0.20 eV is too damped) along b and none under 8 eV (a zero at 0.25 eV is too damped) along c.", "Up to 8 eV, the mean ε₂ of the transitions between bands has local peaks of 16 at 0.8 eV, 12 at 3.5 eV and 11 at 6.1 eV. For light polarised along a, the ε₂ of the transitions between bands is already over 1 at 0.3 eV, the lowest energy that is looked at, so no onset is given. A clear window, in which it stays under 1 just above the plasmon, is looked for only where the plasmon lies under 5 eV.", "At 633 nm, depending on the polarisation, it reflects 26% along a, 27% along b and 32% along c, a contrast of 7 points by the unrounded values.", "Between 0.5 and 5 eV, a small sphere of it in water absorbs with its most prominent peak at 1.32 eV, where its cross-section for each volume is 16 μm² per μm³ and ε is −2.0 + 3.6i for the polarisation that absorbs most. By 5 eV that cross-section has risen further, to 36. The sphere's plasmon needs ε₁ near −3.5 and a small ε₂.", "From 0.33 eV to 0.69 eV the crystal is hyperbolic: ε₁ is negative for one polarisation and positive for another, and in both larger in size than ε₂. The loss matters least at 0.47 eV, where ε is −54 + 20i along a, 13 + 29i along b and 14 + 5.2i along c. Its lower end is set by the positive ε₁, and just beyond it ε is 6.2 + 6.5i along c. Its upper end is set by the positive ε₁, and just beyond it ε is 13 + 13i along c."]}, "run_times": {"this_property": ["r²SCAN single point with independent-particle optics (22 atoms, 300 k-points, 125 empty bands): 18 min on 16 vCPUs (AMD EPYC)."]}}